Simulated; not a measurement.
{"material": "Pt(111) on HfSi(210) (FeB structure)", "family": "metal films on ceramics with which they would react", "design": {"metal": "Pt(111)", "substrate": "HfSi(210)"}, "interface": "Pt(111) on HfSi(210) (FeB structure)", "metal_structure": "fcc", "model": "A clean film on a clean face, at 0 K. It is strained to a common cell with at least six of its atoms to a layer, and never to a smaller one or a multiple of that, even where the two lattices match, so it usually meets the face at many different sites. The work of adhesion is the work to part them, or twice the metal's surface energy if that is less. The contact angle follows from it by the Young–Dupré equation.", "method": "r²SCAN+rVV10 with PAW at 450 eV, in the DFT code. The learned potential PET-MAD searched for the face's reconstruction and the film's placing, and DFT relaxed the lowest that it found, with the ceramic's lower half held and the film's outer layers rigid. There is no dipole correction. Each material's crystal and surface energy, and an insulator's band edges, were calculated once beforehand, and aren't among this design's timed runs.", "check_against_measurements": {"summary": "This method failed its check. On 45 pairs that would react, changes in the work of adhesion were 1.3 J/m² from those of liquid drops, mostly read at second hand, where 0.45 was allowed and predicting none gives 0.94. Under half of the large changes had the right sign. The drops' works were divided by 0.78, for temperature. A real drop lies on the products of its reaction, while this film lies on the unreacted crystal. The angle was not scored, and the height and any barrier are unchecked.", "properties": {}}, "work_of_adhesion_J_per_m2": 4.2, "work_to_part_J_per_m2": 4.76, "work_to_part_before_sides_relax_J_per_m2": 5.52, "work_to_part_by_PET_MAD_J_per_m2": 4.26, "given_back_as_sides_relax_J_per_m2": {"film": 0.56, "ceramic": 0.2}, "contact_angle_degrees": 0, "metal_surface_energy_J_per_m2": 2.1, "ceramic_surface_energy_mean_of_both_faces_J_per_m2": 1.83, "first_layer_above_highest_ceramic_atom_angstrom": 1.62, "first_layer_to_nearest_ceramic_atom": {"Pt–Si": {"least_angstrom": 2.39, "mean_angstrom": 2.44, "film_atoms": 8, "film_atoms_near_the_least": 8, "near_means_within_angstrom": 0.35}, "Pt–Hf": {"least_angstrom": 2.73, "mean_angstrom": 2.81, "film_atoms": 8, "film_atoms_near_the_least": 8, "near_means_within_angstrom": 0.35}}, "in_the_top_angstrom_of_a_cell_of_the_bare_face": "4 Si and 4 Hf", "area_angstrom2": 53.1, "film_principal_strains": [0.0584, -0.0606], "angle_as_laid_between_film_shortest_in_plane_bond_and_face_shortest_repeat_degrees": 0.0, "k_mesh": [5, 3, 1], "crystals": ["HfSi is indexed in Pnma, with a = 6.851 Å, b = 3.763 Å, c = 5.215 Å, as DFT relaxed it. It started from the Crystallography Open Database's entry 1538648, which PET-MAD relaxed first."], "structure_relaxed_by_PET_MAD": {"cell_angstrom": [[0.0, 5.215, 0.0], [-10.178, 0.0, 0.0], [0.0, 0.0, 28.343]], "elements": ["Si", "Si", "Hf", "Hf", "Hf", "Hf", "Si", "Si", "Si", "Si", "Hf", "Hf", "Hf", "Hf", "Si", "Si", "Si", "Si", "Hf", "Hf", "Hf", "Hf", "Si", "Si", "Si", "Si", "Hf", "Hf", "Hf", "Hf", "Si", "Si", "Pt", "Pt", "Pt", "Pt", "Pt", "Pt", "Pt", "Pt", "Pt", "Pt", "Pt", "Pt", "Pt", "Pt", "Pt", "Pt", "Pt", "Pt", "Pt", "Pt", "Pt", "Pt", "Pt", "Pt", "Pt", "Pt", "Pt", "Pt", "Pt", "Pt", "Pt", "Pt"], "positions_angstrom": [[-3.288, 1.847, 5.501], [-8.377, 0.76, 5.5], [-0.654, 1.968, 5.914], [-5.743, 0.638, 5.914], [-2.696, 4.55, 6.354], [-7.785, 3.272, 6.354], [-5.093, 3.299, 6.201], [-0.004, 4.522, 6.202], [-6.068, 1.926, 8.158], [-0.979, 0.681, 8.158], [-8.472, 0.647, 8.307], [-3.383, 1.96, 8.307], [-5.453, 4.559, 8.819], [-0.364, 3.264, 8.819], [-7.851, 3.334, 8.979], [-2.762, 4.489, 8.979], [-8.788, 1.873, 10.679], [-3.699, 0.739, 10.68], [-1.016, 0.641, 10.854], [-6.103, 1.97, 10.853], [-8.146, 4.553, 11.457], [-3.055, 3.272, 11.463], [-0.361, 3.304, 11.477], [-5.45, 4.523, 11.478], [-1.319, 1.943, 13.234], [-6.41, 0.672, 13.23], [-3.73, 0.679, 13.415], [-8.817, 1.936, 13.411], [-0.676, 4.589, 13.799], [-5.765, 3.242, 13.802], [-3.095, 3.32, 14.211], [-8.184, 4.507, 14.207], [-1.721, 1.4, 15.553], [-9.399, 0.541, 15.89], [-6.812, 1.211, 15.552], [-4.577, -0.511, 15.816], [-1.992, 4.062, 16.153], [-9.666, 3.115, 15.811], [-7.085, 3.763, 16.153], [-4.31, 2.06, 15.887], [-2.954, 2.627, 18.288], [-10.69, 1.369, 18.175], [-8.101, 2.552, 18.292], [-5.598, 1.228, 18.173], [-3.012, 0.044, 18.299], [-10.532, 3.979, 18.33], [-8.044, -0.029, 18.295], [-5.443, 3.832, 18.329], [-3.838, 3.907, 20.576], [-1.294, 2.603, 20.576], [-8.927, 3.907, 20.576], [-6.383, 2.603, 20.576], [-3.838, 1.3, 20.576], [-1.294, -0.004, 20.576], [-8.927, 1.3, 20.576], [-6.383, -0.004, 20.576], [-2.142, 1.3, 22.843], [-9.775, -0.004, 22.843], [-7.231, 1.3, 22.843], [-4.686, -0.004, 22.843], [-2.142, 3.907, 22.843], [-9.775, 2.603, 22.843], [-7.231, 3.907, 22.843], [-4.686, 2.603, 22.843]]}, "structure_relaxed_by_DFT": {"cell_angstrom": [[0.0, 5.215, 0.0], [-10.178, 0.0, 0.0], [0.0, 0.0, 28.343]], "elements": ["Si", "Si", "Hf", "Hf", "Hf", "Hf", "Si", "Si", "Si", "Si", "Hf", "Hf", "Hf", "Hf", "Si", "Si", "Si", "Si", "Hf", "Hf", "Hf", "Hf", "Si", "Si", "Si", "Si", "Hf", "Hf", "Hf", "Hf", "Si", "Si", "Pt", "Pt", "Pt", "Pt", "Pt", "Pt", "Pt", "Pt", "Pt", "Pt", "Pt", "Pt", "Pt", "Pt", "Pt", "Pt", "Pt", "Pt", "Pt", "Pt", "Pt", "Pt", "Pt", "Pt", "Pt", "Pt", "Pt", "Pt", "Pt", "Pt", "Pt", "Pt"], "positions_angstrom": [[-3.288, 1.847, 5.501], [-8.377, 0.76, 5.5], [-0.654, 1.968, 5.914], [-5.743, 0.638, 5.914], [-2.696, 4.55, 6.354], [-7.785, 3.272, 6.354], [-5.093, 3.299, 6.201], [-0.004, 4.522, 6.202], [-6.068, 1.926, 8.158], [-0.979, 0.681, 8.158], [-8.472, 0.647, 8.307], [-3.383, 1.96, 8.307], [-5.453, 4.559, 8.819], [-0.364, 3.264, 8.819], [-7.851, 3.334, 8.979], [-2.762, 4.489, 8.979], [-8.818, 1.863, 10.68], [-3.729, 0.744, 10.68], [-1.048, 0.65, 10.852], [-6.137, 1.957, 10.852], [-8.191, 4.543, 11.443], [-3.102, 3.279, 11.443], [-0.405, 3.315, 11.477], [-5.494, 4.507, 11.477], [-1.401, 1.941, 13.185], [-6.49, 0.665, 13.183], [-3.8, 0.674, 13.41], [-8.889, 1.933, 13.41], [-0.732, 4.598, 13.777], [-5.821, 3.224, 13.777], [-3.149, 3.328, 14.224], [-8.237, 4.495, 14.225], [-1.779, 1.466, 15.503], [-9.472, 0.556, 15.882], [-6.866, 1.137, 15.501], [-4.571, -0.529, 15.828], [-1.989, 4.124, 16.155], [-9.66, 3.136, 15.827], [-7.078, 3.694, 16.155], [-4.384, 2.052, 15.881], [-3.005, 2.634, 18.24], [-10.75, 1.358, 18.136], [-8.18, 2.54, 18.285], [-5.66, 1.243, 18.135], [-3.091, 0.061, 18.286], [-10.598, 3.967, 18.314], [-8.094, -0.033, 18.24], [-5.51, 3.849, 18.314], [-3.988, 3.908, 20.531], [-1.443, 2.604, 20.531], [-9.077, 3.908, 20.531], [-6.532, 2.604, 20.531], [-3.988, 1.3, 20.531], [-1.443, -0.003, 20.531], [-9.077, 1.3, 20.531], [-6.532, -0.003, 20.531], [-2.291, 1.3, 22.798], [-9.925, -0.003, 22.798], [-7.38, 1.3, 22.798], [-4.836, -0.003, 22.798], [-2.291, 3.908, 22.798], [-9.925, 2.604, 22.798], [-7.38, 3.908, 22.798], [-4.836, 2.604, 22.798]]}, "work_of_adhesion_is_capped": "The calculated work to part is larger than the metal's own work of cohesion, so the work of adhesion is the latter. The work to part is the interface's, and a margin of under about 0.1 J/m² doesn't settle which would break first.", "notes_on_the_results": {"warnings": ["The ceramic itself would cleave for less than the work of adhesion, at 3.65 J/m².", "By PET-MAD's energies of known phases, these two would react, by 0.73 eV an atom. This is their contact before any new phase has grown."]}, "run_times": ["search of a film's placings with PET-MAD (64 atoms): 75 s on 16 vCPUs (AMD EPYC).", "r²SCAN+rVV10 relaxation of a slab, 5 runs (32 to 64 atoms): 47 to 667 s each on 16 vCPUs (AMD EPYC, Intel Xeon)."]}